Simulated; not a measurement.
{"formula": "CaAu2Ge2", "space_group": "I4/mmm", "property": "surface energy and work function", "of": {"face": "(0 0 1)", "termination": "half a plane of Au, with Ge at 1.36 Å beneath it as cut"}, "method": {"name": "r²SCAN on a slab", "program": "dft", "known_error": "In our r²SCAN tests, work functions were 0.2 eV too low on average and up to 0.7 (37 faces of 16 crystals), and five elements' mean surface energies within 21% of measurement; compounds' are untested."}, "notes": ["The surface stress is rough: in our test on one face of a metal, it went from 0.8 to 1.9 N/m with the mesh and the thickness.", "The cut leaves half of one plane on each side, and a face that ends in a whole plane can have very different values.", "The cut breaks 20.1 Au–Ge (2.61 Å), 20.1 Ca–Au (3.40 Å) and 10.1 Au–Au (3.15 Å) bonds per nm², for the two new faces together.", "The slab is bare and stoichiometric. A learned potential (PET-OMat) chose its cut and starting positions, from which r²SCAN relaxed it. A reconstruction may have been missed, and no other thickness was tried.", "The values leave out spin–orbit coupling."], "structure": {"cell": {"a": 4.456, "c": 10.295}, "sites": [["Ca", "2a", 0, 0, 0], ["Au", "4d", 0, 0.5, 0.25], ["Ge", "4e", 0, 0, 0.3818]], "relaxed_in": "r²SCAN", "starting_structure": "a measured one from the Crystallography Open Database", "slab": {"atoms": 30, "thickness_A": 15.4, "surface_cell": {"a": 6.3, "b": 6.3, "gamma": 90.0}}}, "values": {"surface_energy_J_per_m2": 0.78, "work_function_eV": 4.71, "tensile_surface_stress_averaged_over_directions_N_per_m": 1.0, "outer_atoms_move_out_from_slab_middle_A": {"Au": -0.68}}, "ground_state": {"method": "r²SCAN", "program": "dft", "energy_above_hull_meV_per_atom": 40, "magnetic_order": "none"}, "run_times": {"this_property": ["The learned potential PET-OMat, first guess at the structure, which DFT may not use (5 atoms): 8 s on 4 vCPUs (AMD EPYC).", "The learned potential PET-OMat, screening and relaxations of candidate slabs, 3 runs (at most 112 atoms): from 58 s (1 face) to 5.4 min (12 faces) on 16 vCPUs (AMD EPYC), summing to 7.8 min.", "r²SCAN relaxation in a fixed cell, 4 runs (cell with vacuum): from 50 s (30 atoms, 36 k-points, 5 steps) to 2.0 min (30 atoms, 45 k-points, 8 steps) on 16 vCPUs (AMD EPYC), summing to 4.9 min.", "r²SCAN single point, 6 runs: from 26 s (10 atoms, 1,040 k-points) to 78 s (30 atoms, 91 k-points, cell with vacuum) on 16 vCPUs (AMD EPYC), summing to 4.9 min.", "r²SCAN single point, 2 runs (5 atoms): 47 s (2,704 k-points) and 66 s (2,184 k-points) on 4 vCPUs (AMD EPYC).", "Together these used 4.8 vCPU-hours.", "These runs were for 4 cuts of its faces together."]}}